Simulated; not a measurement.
{"formula": "Pd2P2O7", "space_group": "C2/c", "property": "lattice thermal conductivity", "of": {"temperature_K": 600}, "method": {"name": "the phonons' Boltzmann equation with three-phonon, four-phonon and isotope scattering, and wave-like tunnelling between branches, on forces from r²SCAN", "program": "The DFT code, phono3py 4.13 and FourPhonon 1.3, with our own scripts for the force constants", "known_error": "In our test of r²SCAN near 300 K on 44 crystals that are bonded in three dimensions, it lay typically 13% above single crystals' measured values and 50% above polycrystals', and one in ten was off by a factor of 2."}, "notes": ["The crystal is taken as perfectly ordered, and any mixing of its elements on one kind of site, as in a solid solution, would usually lower the conductivity, and greatly if their masses differ widely.", "The conductivity is a mean over directions, for the perfect lattice as it is at 0 K, whether or not that survives to this temperature.", "The force constants were fitted to the forces in 70 randomly displaced supercells, with Born charges found by perturbation theory with r²SCAN.", "The strongest bonds set the cubic forces' share, which says little of a loosely held atom.", "The carriers' medians are weighted by the heat that each mode carries, and that of the free path needn't be the product of the other two. These medians follow whichever modes still carry the heat, so more scattering can raise them.", "Branches are counted from the lowest at each wavevector.", "The phonons' mesh has 270 wavevectors, and a listed mode's share of the heat is that of all its equivalent wavevectors together. The modes nearest Γ also stand for the longer waves that the mesh misses, so their shares, and those of the lowest frequencies, depend on the mesh. The four-phonon rates are sampled at random, so the lifetime and share of a mode that is scattered mostly that way can be far off.", "Tunnelling between branches is in the conductivity, and is left out of the shares of the heat and of the medians.", "The grains' walls are taken to scatter every phonon. The values by axis within one grain have the bulk crystal's tunnelling.", "An element's sites are numbered in the order in which the structure lists them.", "Wavevectors q are in the reciprocal axes of the conventional cell.", "The remaining notes are on the crystal's structure and ground state.", "In our tests on compounds of Rh, Ir, Pd, Pt or Au with oxygen or a halogen, the gap in r²SCAN was typically 30 to 50% narrower than HSE06's, which may itself be too wide."], "caution": "The crystal's structure or ground state is in some doubt; see the notes after the results.", "values": {"conductivity_W_per_m_K": 3.0, "conductivity_by_axis_W_per_m_K": {"a": 3.8, "b": 2.5, "c": 2.8}, "isotopically_pure_conductivity_W_per_m_K": 3.1, "conductivity_in_100_nm_grains_W_per_m_K": 2.4, "conductivity_by_axis_within_one_100_nm_grain_W_per_m_K": {"a": 3.0, "b": 1.9, "c": 2.2}, "frequency_below_which_heat_is_carried_in_100_nm_grains_cm-1": {"50%": 57, "90%": 203}, "percent_of_heat_by_the_lowest_three_branches_in_100_nm_grains": 66, "lattice_thermal_diffusivity_mm2_per_s": 1.1, "isochoric_heat_capacity_MJ_per_m3_K": 2.83, "heat_carriers": {"median_free_path_nm": 22, "median_speed_km_per_s": 3.0, "median_lifetime_ps": 6.4, "percent_of_heat_capacity_that_carries_half_the_heat": 0.6}, "frequency_below_which_heat_is_carried_cm-1": {"50%": 49, "90%": 165}, "percent_of_heat_by_frequency_cm-1": {"0 to 50": 52, "50 to 100": 28, "100 to 150": 8, "150 to 200": 4, "200 to 250": 2, "250 to 300": 1, "over 300": 4}, "percent_of_heat_by_branch": {"1": 36, "2": 20, "3": 18, "4": 2, "5": 4, "6": 2, "7 to 66": 18}, "modes_that_carry_the_most_heat": [{"branch": 3, "at": "q = (0, 0, 1/5)", "equivalent_wavevectors": 2, "frequency_cm-1": 39, "speed_km_per_s": 4.6, "lifetime_ps": 24, "percent_of_heat": 4.4}, {"branch": 1, "at": "q = (0, 1/9, 1/5)", "equivalent_wavevectors": 4, "frequency_cm-1": 15, "speed_km_per_s": 3.2, "lifetime_ps": 25, "percent_of_heat": 3.5}, {"branch": 2, "at": "q = (0, 1/9, 0)", "equivalent_wavevectors": 2, "frequency_cm-1": 26, "speed_km_per_s": 3.6, "lifetime_ps": 38, "percent_of_heat": 3.2}, {"branch": 3, "at": "q = (1/3, 0, 0)", "equivalent_wavevectors": 2, "frequency_cm-1": 51, "speed_km_per_s": 5.9, "lifetime_ps": 9.4, "percent_of_heat": 2.9}, {"branch": 1, "at": "q = (0, 1/9, 0)", "equivalent_wavevectors": 2, "frequency_cm-1": 18, "speed_km_per_s": 2.6, "lifetime_ps": 58, "percent_of_heat": 2.6}, {"branch": 1, "at": "q = (1/3, 1/9, 0)", "equivalent_wavevectors": 4, "frequency_cm-1": 22, "speed_km_per_s": 2.6, "lifetime_ps": 28, "percent_of_heat": 2.6}, {"branch": 1, "at": "q = (1/3, 0, 0)", "equivalent_wavevectors": 2, "frequency_cm-1": 28, "speed_km_per_s": 3.5, "lifetime_ps": 24, "percent_of_heat": 2.5}, {"branch": 2, "at": "q = (0, 0, 1/5)", "equivalent_wavevectors": 2, "frequency_cm-1": 30, "speed_km_per_s": 3.5, "lifetime_ps": 23, "percent_of_heat": 2.4}], "heat_capacity_weighted_anharmonic_linewidth_percent_of_frequency": 3.3, "cubic_forces_at_classical_thermal_displacements_percent_of_harmonic": 18, "four_phonon_percent_of_heat_carrying_phonons_scattering": 41, "tunnelling_percent_of_conductivity": 17}, "structure": {"cell": {"a": 13.193, "b": 5.321, "c": 8.016, "beta": 97.72}, "sites": [["Pd", "4a", 0, 0, 0], ["Pd", "4c", 0.25, 0.25, 0], ["P", "8f", 0.1094, 0.3758, 0.2686], ["O", "4e", 0, 0.5136, 0.25], ["O", "8f", 0.1116, 0.2509, 0.0917], ["O", "8f", 0.1129, 0.1894, 0.4113], ["O", "8f", 0.1902, 0.424, 0.788]], "relaxed_in": "r²SCAN", "starting_structure": "a calculated one from the Materials Project"}, "ground_state": {"method": "r²SCAN", "program": "dft", "energy_above_hull_meV_per_atom": 0, "magnetic_order": "none"}, "notes_on_the_results": {"notes": ["The conductivity would be 72% higher without four-phonon scattering, and unchanged in the relaxation-time approximation.", "Our own correction for the longest sound waves, which phono3py's mesh samples poorly, gives 14% of the conductivity.", "Tunnelling isn't calculated again for the mean values without four-phonon scattering, with one isotope of each element and in grains, but is held at 0.51 W/(m K).", "By the fitted force constants, the lowest optical mode at Γ is 80 cm⁻¹, with 75% of its kinetic energy on Pd (51% on Pd1 and 24% on Pd2) and 23% on O (11% on O3); and the lowest mode of the waves that double the cell, at q = (0, 0, 1/2), is 56 cm⁻¹, with 45% of its kinetic energy on Pd (26% on Pd1 and 19% on Pd2), 38% on O (15% on O3 and 12% on O4) and 17% on P.", "A separate calculation of its harmonic spectrum, by frozen waves, found no imaginary mode at its own wavevectors.", "The remaining notes are on the crystal's structure and ground state.", "Learned potentials relaxed some other structures of this formula and put them higher, and DFT didn't calculate them, so one may still be lower."]}, "run_times": {"this_property": ["Drawing of randomly displaced supercells: 3 s on 4 vCPUs (AMD EPYC).", "r²SCAN single point, 74 runs: from 9 s (66 atoms, 6 k-points) to 51 s (110 atoms, 12 k-points) on 16 vCPUs (AMD EPYC), summing to 28 min.", "r²SCAN DFPT permittivity and Born charges with their ground state (22 atoms, 100 k-points, further k-points of its own for the field's response): 38 s on 16 vCPUs (AMD EPYC).", "phono3py and FourPhonon, phonon Boltzmann transport with three-phonon scattering and randomly sampled four-phonon processes, after a fit of force constants to given forces (22 atoms, 270 three-phonon q-points): 5.2 min on 16 vCPUs (Intel Xeon).", "Together these used 9.0 vCPU-hours."]}}